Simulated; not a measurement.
{"formula": "Nd10OSe14", "space_group": "I4_1/acd", "property": "relaxed structure and ground state", "method": {"name": "revPBE", "program": "our DFT code", "in_general": "The crystal is relaxed with density functional theory in our DFT code, a plane-wave PAW code, using revPBE, a GGA functional, with spin. DFT starts from a learned potential's guess (PET-MAD or PET-OMat) where that lies near the starting structure, and from the starting structure too where the guess goes far. A few collinear magnetic orders are tried wherever a moment survives, and the relaxation keeps the starting symmetry unless such an order lowers it. All this is at 0 K, for perfectly ordered crystals, without zero-point energy, spin–orbit coupling, a Hubbard U or long-range dispersion forces.", "caveats": ["Holding 4f in the core can leave false steps in formation energy against La and Lu, which keep it in the valence. We haven't measured them in revPBE. A frozen 4f shell overstates the lanthanides' contraction. In our r²SCAN tests against measured cells, insulators' volumes were typically 2% too large with Pr or Nd and 1 to 2% too small with Dy to Tm, against 0.5% too large with Y, La or Lu.", "Our PAW files hold the 4f electrons of Nd in the core, as those of a trivalent ion, so its 4f moments and levels are left out unless a method treats that shell by name."]}, "notes": ["Nd is calculated as trivalent, with its 4f electrons held in the core, so their moment and levels are left out. Its PAW file is pslibrary's, regenerated by Quantum ESPRESSO 7.5's atomic code with an added f projector that was set by agreement with VASP.", "Holding 4f in the core can leave false steps in formation energy against La and Lu, which keep it in the valence. We haven't measured them in revPBE. A frozen 4f shell overstates the lanthanides' contraction. In our r²SCAN tests against measured cells, insulators' volumes were typically 2% too large with Pr or Nd and 1 to 2% too small with Dy to Tm, against 0.5% too large with Y, La or Lu."], "values": {"volume_Å3_per_atom": 26.46, "density_g_per_cm3": 6.44, "formation_energy_eV_per_atom": -1.919, "band_gap_eV": 1.49, "least_direct_gap_eV": 1.52, "magnetic_order_without_4f_moments": "none"}, "structure": {"origin_choice": 2, "cell": {"a": 15.873, "c": 21.004}, "sites": [["Nd", "16f", 0.1346, 0.3846, 0.125], ["Nd", "32g", 0.0057, 0.1211, 0.8095], ["Nd", "32g", 0.1285, 0.0275, 0.0472], ["O", "8a", 0, 0.25, 0.375], ["Se", "16e", 0.3519, 0, 0.25], ["Se", "32g", 0.0239, 0.1179, 0.5034], ["Se", "32g", 0.0379, 0.0696, 0.1719], ["Se", "32g", 0.1557, 0.0726, 0.9067]], "relaxed_in": "revPBE", "starting_structure": "a measured one from the Crystallography Open Database", "before_relaxation": {"space_group": "I4_1/acd", "origin_choice": 2, "cell": {"a": 15.598, "c": 20.629}, "sites": [["Nd", "16f", 0.1338, 0.3838, 0.125], ["Nd", "32g", 0.0046, 0.1208, 0.8093], ["Nd", "32g", 0.1296, 0.0269, 0.0474], ["O", "8a", 0, 0.25, 0.375], ["Se", "16e", 0.354, 0, 0.25], ["Se", "32g", 0.0225, 0.1188, 0.5024], ["Se", "32g", 0.0388, 0.0706, 0.1716], ["Se", "32g", 0.157, 0.0711, 0.9073]]}}, "measured": ["The calculation began from the structure of COD 1508489 (Weber et al., Crystals, 2012, doi:10.3390/cryst2031136)."], "notes_on_the_results": {"notes": ["Relaxed Nd₁₀OSe₁₄: space group I4_1/acd, 100 atoms in the primitive cell, 26.46 Å³ per atom, 6.44 g/cm³", "Neighbours: Nd1 has 8 Se at 3.00 to 3.21 Å. Nd2 has 1 O at 2.47 Å and 7 Se at 2.92 to 3.52 Å [1 more Se at 4.10 Å]. Nd3 has 8 Se (7 at 2.96 to 3.11 and 1 at 3.63 Å) and 1 Nd at 3.89 Å. O has 4 Nd at 2.47 Å. Se1 has 6 Nd (2 at 2.99, 2 at 3.21 and 2 at 3.22 Å). Se2 has 5 Nd (4 at 2.92 to 3.10 and 1 at 3.52 Å). Se3 has 5 Nd at 3.00 to 3.13 Å. Se4 has 6 Nd (5 at 3.02 to 3.23 and 1 at 3.63 Å).", "Formation energy: −1.919 eV per atom, from double hcp Nd (space group P6_3/mmc), O₂ molecules and trigonal Se (space group P3_121).", "Magnetism: no moments survive from a start with parallel spins. Nd's 4f moment is left out, since its 4f electrons are held in the core.", "Band gap (revPBE): 1.49 eV, indirect, from Γ to a point near k = (0, 0, 0.67). At their nearest, the two edges' k-points lie 0.20 Å⁻¹ apart. The least direct gap is 1.52 eV, at Γ. Here k is in the reciprocal axes of the conventional cell."]}, "run_times": {"this_calculation": ["The learned potential PET-OMat, first guess at the structure, which DFT may not use (100 atoms): 11 s on 4 vCPUs (AMD EPYC).", "Our DFT code, revPBE single point, 2 runs (100 atoms): 89 s (16 k-points) and 2.6 min (4 k-points, spin-polarised) on 16 vCPUs (AMD EPYC).", "Our DFT code, revPBE relaxation (100 atoms, 4 k-points, 7 steps): 7.2 min on 16 vCPUs (AMD EPYC).", "Our DFT code, revPBE single point with band energies, 2 runs (100 atoms, 4 k-points): 4.7 min (bands at 9 k-points) and 7.7 min (bands at 25 k-points) on 16 vCPUs (AMD EPYC).", "Together these used 6.3 vCPU-hours."]}}